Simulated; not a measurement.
{"formula": "Zn4SeS3", "space_group": "P-43m", "property": "Raman spectrum", "method": {"name": "harmonic modes at Γ, from force constants, Born charges and Raman tensors by perturbation theory in r²SCAN, with Placzek's formula for a powder's areas at 532 nm and 300 K, off resonance", "program": "The DFT code, with our own scripts for the modes, their symmetries and their areas", "known_error": "In our tests on 40 insulators, half of 110 measured Raman lines were met within 1.4%, and nine in ten within 7%; the line of largest area was the one that is measured strongest in 8 of 10 crystals (whose spectra we took from memory), and no efficiency was set against a measured one."}, "notes": ["Strongest means of largest area. Widths aren't calculated, and a narrow line may stand taller.", "The remaining notes are on the crystal's structure and ground state.", "The gap in r²SCAN is typically 20 to 30% too narrow, by our tests."], "caution": "Some of these results are doubtful; see the notes after them.", "values": {"lines_allowed_by_symmetry": 6, "strongest_line_cm-1": 212, "strongest_line_percent_of_area": 44, "strongest_line_efficiency_1e-9_per_cm_per_sr": 25, "total_efficiency_1e-9_per_cm_per_sr": 57, "lines": [{"frequency_cm-1": 85, "symmetry": "T2", "area_percent_of_strongest": "<1", "kinetic_energy_and_motion": "Zn 73%, Se 19%"}, {"frequency_cm-1": 207, "symmetry": "E", "area_percent_of_strongest": 8, "kinetic_energy_and_motion": "Zn 100%"}, {"frequency_cm-1": 212, "symmetry": "A1", "area_percent_of_strongest": 100, "kinetic_energy_and_motion": "Zn 100%; stretches Zn–Se"}, {"frequency_cm-1": 220, "symmetry": "T2", "area_percent_of_strongest": 16, "kinetic_energy_and_motion": "Se 59%, Zn 40%; stretches Zn–Se"}, {"frequency_cm-1": 278, "symmetry": "T2", "area_percent_of_strongest": 97, "kinetic_energy_and_motion": "S 73%, Zn 24%; stretches Zn–S"}, {"frequency_cm-1": 312, "symmetry": "T2", "area_percent_of_strongest": 7, "kinetic_energy_and_motion": "S 97%; stretches Zn–S"}], "optical_modes_by_where_symmetry_allows_them": {"Raman": "A1 + E", "Raman and infrared": "4T2", "neither Raman nor infrared": "2T1"}, "mean_electronic_permittivity": 5.66}, "structure": {"cell": {"a": 5.459}, "sites": [["Zn", "4e", 0.2563, 0.2563, 0.2563], ["Se", "1a", 0, 0, 0], ["S", "3c", 0, 0.5, 0.5]], "relaxed_in": "r²SCAN", "starting_structure": "an ordered model of a disordered alloy, made by putting other elements into a structure from the Materials Project or the Crystallography Open Database and relaxing it with the learned potential PET-OMat"}, "ground_state": {"method": "r²SCAN", "program": "dft", "energy_above_hull_meV_per_atom": 8, "magnetic_order": "none"}, "notes_on_the_results": {"notes": ["The line at 278 cm⁻¹ is 97% as strong as the strongest, so a small error could make them change places.", "With a least direct gap of only 2.40 eV in r²SCAN, the Raman strengths are rough, and in our test a gap of 1.2 eV gave ZnO the wrong strongest line. They grow fast as a gap narrows, so any error in the gap shows in them, and a laser of 2.33 eV that is near the real gap, or above it, gives other strengths, by resonance.", "Polar modes are given at their transverse frequencies, with only the Raman area that is scattered within about 15 cm⁻¹ of those. Their longitudinal and oblique waves scatter at other frequencies, up to 331 cm⁻¹, and are left out of the lines, the total and the shares.", "A separate calculation of its harmonic spectrum, by frozen waves, found no imaginary mode at its own wavevectors."]}, "run_times": {"this_property": ["r²SCAN DFPT Γ-point phonons, permittivity and Born charges with their ground state (8 atoms, 5×5×5 k-mesh, 5×5×5 k-mesh for the density and further k-points of its own for the field's response): 19 s on 16 vCPUs (AMD EPYC).", "r²SCAN DFPT Raman tensors and χ⁽²⁾ with their ground state (8 atoms, 5×5×5 k-mesh, 6×6×6 k-mesh for the density and further k-points of its own for the field's response): 49 s on 16 vCPUs (AMD EPYC).", "Together these used 18 vCPU-minutes."]}}